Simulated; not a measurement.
{"formula": "RbK2TlI4", "space_group": "P2/m", "property": "orbital make-up of the electronic states", "method": {"name": "r²SCAN+rVV10, with Löwdin's projections of the states", "program": "our DFT code", "known_error": "In our tests on 61 crystals, our DFT code and VASP agreed within 0.05 eV on a centre and 1 point on a share nine times in ten, but another choice of orbitals often changes a share by 10 to 60% of itself, and typically moves a centre by 0.1 eV, or by 0.3 for an early metal's d and 0.7 for a metal's p."}, "notes": ["Our DFT code projects the states on free atoms' orbitals, made orthogonal by Löwdin's method, and our own script averages over energy, so counts and shares are approximate.", "A shell's centre is the mean energy of the middle 80% of its filled states, over all its element's atoms, and its marks are the means around their 10% and 90% points. Its count includes its share of the bonds, so a formally empty shell has one too.", "Energies are from the valence-band top, and states are counted down to −17 eV. A shell may have gaps between its marks, so its centre is a mean and needn't be a level. Weight in a distant band can pull a mark far out, and the centre too.", "The shares of the highest filled and the lowest empty state are means over any states that are degenerate with them. Those within 0.3 eV can differ, since a flatter band nearby can outweigh that state.", "The rest of the states lies in shells that aren't named, such as most elements' outer s, or in no orbital, as between the atoms. Most metals' empty p shells aren't projected on, so their neighbours' counts and shares take in part of that weight.", "These states are calculated without spin–orbit coupling, which would split I 5p, Rb 4p and Tl 6p.", "The remaining notes are on the crystal's structure and ground state.", "Without spin–orbit coupling, the gap in r²SCAN+rVV10 of a halide of Tl or Pb is typically about 10% too narrow.", "With spin–orbit coupling a gap in r²SCAN+rVV10 is usually too narrow, so it needn't be nearer the real one than the gap without."], "values": {"filled_shells": {"Rb 4p": {"electrons_per_atom": 6.0, "centre_eV": -9.74, "lower_mark_eV": -9.9, "upper_mark_eV": -9.7}, "K 3p": {"electrons_per_atom": 6.0, "centre_eV": -12.67, "lower_mark_eV": -12.8, "upper_mark_eV": -12.5}, "Tl 6s": {"electrons_per_atom": 2.0, "centre_eV": -3.66, "lower_mark_eV": -4.3, "upper_mark_eV": -0.1}, "Tl 6p": {"electrons_per_atom": 0.9, "centre_eV": null, "lower_mark_eV": null, "upper_mark_eV": -1.0}, "I 5p": {"electrons_per_atom": 5.6, "centre_eV": -0.97, "lower_mark_eV": -1.6, "upper_mark_eV": -0.5}}, "shares_within_0.3_eV_of_the_valence_band_top_percent": {"I 5p": 78, "Tl 6s": 20, "the rest": 2}, "shares_within_0.3_eV_of_the_conduction_band_bottom_percent": {"Tl 6p": 67, "I 5p": 6, "the rest": 28}, "shares_of_the_highest_filled_state_percent": {"I 5p": 79, "Tl 6s": 20, "the rest": 1}, "shares_of_the_lowest_empty_state_percent": {"Tl 6p": 62, "I 5p": 4, "the rest": 34}}, "structure": {"cell": {"a": 8.643, "b": 4.989, "c": 8.683, "beta": 109.35}, "sites": [["Rb", "1a", 0, 0, 0], ["K", "1f", 0, 0.5, 0.5], ["K", "1g", 0.5, 0, 0.5], ["Tl", "1e", 0.5, 0.5, 0], ["I", "2m", 0.2539, 0, 0.7457], ["I", "2n", 0.2584, 0.5, 0.2582]], "relaxed_in": "r²SCAN+rVV10", "starting_structure": "a calculated one from the Alexandria database"}, "ground_state": {"method": "r²SCAN+rVV10", "program": "our DFT code", "energy_above_hull_meV_per_atom": 9, "magnetic_order": "none"}, "notes_on_the_results": {"notes": ["Part of Tl 6p lies far down, among the s bands, which pull its lower mark down to −11.2 eV, and can pull its centre too, which comes out at −2.63 eV, so neither is given as a value.", "The highest energy at which Rb 4p holds most of the states is −9.60 eV, and the next band begins 5.30 eV above that. The highest energy at which K 3p holds most of the states is −12.50 eV, and the next band begins 1.15 eV above that."]}, "run_times": {"this_property": ["Our DFT code, r²SCAN+rVV10 single point with density of states (8 atoms, 45 k-points, 539-point k-mesh for the density of states): 15 s on 16 vCPUs (AMD EPYC)."]}}